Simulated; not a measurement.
{"material": "W on InAlP₂(001)", "family": "semiconductors under one contact", "design": {"semiconductor": "InAlP2", "face": "(001)", "contact": "W"}, "name": "W on InAlP₂(001)", "semiconductor": "InAlP2", "semiconductor_face": "(001)", "contact": "W", "contact_structure": "bcc", "contact_space_group": "Im-3m", "spin": "none, so any magnetic order is left out", "terminating_element": null, "segregated_element": null, "method": "Periodic cells of alternating semiconductor and contact, each with two interfaces and its own orientation of the contact, which takes the strain. The learned potential PET-MAD chose each cell's endings and arrangement. Our DFT code then relaxed all but the semiconductor's middle in r²SCAN (PAW, 480 eV). A barrier joins r²SCAN's Fermi level to the bulk's HSE06 band edges through the electrostatic potential in that middle, with spin–orbit coupling in the valence edge. It and the interface energy are means of the cell's two interfaces. The interface energy is against the bulk semiconductor and the strained contact, whose strain energy is the learned potential's, at the chemical potentials given, which are in the middle of any range that is left free, and against the pure element for any added atoms. That with no reservoir has each cell at the potentials that favour it least, of those that the two crystals allow with the difference between the two mixed elements held as given. A relaxation has settled once its forces are under 0.12 eV/Å and the next step promises under 0.03 eV, or once they are under 0.35 eV/Å and two steps have gained under 0.03 eV.", "check_against_measurements": {"summary": "The calculated electron barriers were compared with 84 published values, for cleanly laid metals and a few silicides on 16 semiconductors, and their difference between two semiconductors under one contact was 0.42 eV off (root mean square), or 0.38 eV without two partly finished cases. Diamond, SiC, GaN and ZnO were then set aside, as their barriers had been 0.6 to 1.2 eV off in separate checks of changing the contact, and on the other eleven it was 0.30 eV off, against 0.58 eV for predicting none, with barriers that were 0.16 eV too low on average, and nearly 0.4 eV on ZnS, ZnTe and CdTe. The difference between two contacts on one III–V crystal was worse than predicting none, and so was that between two nitrides or other such compounds on Si or Ge. On Ge, counting a later comparison, six of the seven contacts that were calculated under 0.35 eV measure 0.49 to 0.60. The ordered alloys, InAs, GaSb, AlSb, AlP, BP, BAs, BeTe, CdSe, the polar faces of CdS, compound contacts on any of these but Si and Ge, hole barriers, interface energies and the effect of changing the face are unchecked.", "properties": {"electron barrier": {"bar": "missed, with an error in a change of 0.42 eV, against a bar of 0.40 and 1.50 for predicting no change, once two partly finished cases are counted", "least_change_taken_as_resolved": "0.45 eV"}}, "failed": {"a barrier's change between two contacts on one III–V crystal": "an error in a change of 0.22 eV, against a bar of 0.40 and 0.17 for predicting no change", "a barrier's change between two nitrides or other such compounds on Si or Ge": "an error in a change of 0.36 eV, against a bar of 0.40 and 0.26 for predicting no change"}}, "notes": ["with one cell, the barrier is that of the arrangement found, and another search could give a different one", "every interface is clean and at 0 K; the search lets the outer 3 to 4 Å of each crystal mix, which for a reactive metal can take up most or all of the contact, as that may be only 11 Å thick", "the search is short and can miss the lowest arrangement, and the barriers have no image lowering or band bending", "the k-mesh is shifted to leave out the zone's centre, so states at a band's very edge aren't sampled; a negative barrier means that the Fermi level lies in the band, and its size is rough", "VASP supplied the band edges' small steps from the k-mesh to the true extrema, and the spin–orbit shift", "the two mixed elements' chemical potentials differ as the energies of formation of InP and AlP do, or as nearly as the contact allows", "InAlP₂ is an ordered crystal, which stands for the alloy with equal parts"], "caution": "Some of these results are doubtful; see the notes after them.", "electron_barrier_eV": 1.12, "hole_barrier_eV": 1.11, "hse06_band_gap_eV": 2.23, "interface_energy_J_per_m2": null, "interface_energy_with_no_reservoir_J_per_m2": null, "values_are": "means over the cells", "cells_without_a_result": 0, "barrier_standard_error_eV": 0.16, "barrier_standard_error_is": "from the difference between a cell's two interfaces", "chemical_potentials_against_the_elements_eV": {"In": -0.36, "Al": -1.1, "P": -0.36, "W": 0.0}, "cells": [{"contact_face": "(100)", "contact_strains_percent": [0.1, 0.1], "area_angstrom2": 80.5, "formula": "Al17In20P42W64", "electron_barrier_eV": 1.12, "hole_barrier_eV": 1.11, "interface_energy_J_per_m2": null, "rough_electron_barriers_at_the_semiconductors_upper_and_lower_faces_from_the_field_in_its_middle_eV": [1.28, 0.96], "depth_of_the_deepest_atom_whose_bonding_differs_from_the_bulks_angstrom": 4.3, "k_mesh": [4, 4, 1], "largest_force_eV_per_angstrom": 0.106, "relaxation_settled": true, "thickest_mixed_layer_angstrom": 0.0, "contact_atoms": 64, "contact_atoms_over_3.6_angstrom_from_the_semiconductors": 35, "structure_from_the_learned_potential": {"lattice_angstrom": [[4.012, 8.024, 0.0], [-8.024, 4.012, 0.0], [-0.519, 3.892, 34.702]], "species": ["W", "W", "W", "W", "W", "W", "W", "W", "W", "W", "W", "W", "W", "W", "W", "W", "W", "W", "W", "W", "W", "W", "W", "W", "P", "P", "P", "P", "P", "P", "In", "In", "In", "In", "In", "P", "P", "P", "P", "P", "Al", "Al", "Al", "Al", "Al", "P", "P", "P", "P", "P", "In", "In", "In", "In", "In", "P", "P", "P", "P", "P", "Al", "Al", "Al", "Al", "Al", "P", "P", "P", "P", "P", "In", "In", "In", "In", "In", "P", "P", "P", "P", "P", "Al", "Al", "Al", "Al", "Al", "P", "P", "P", "P", "P", "In", "In", "In", "In", "In", "P", "Al", "Al", "P", "P", "P", "P", "P", "W", "W", "W", "W", "W", "W", "W", "W", "W", "W", "W", "W", "W", "W", "W", "W", "W", "W", "W", "W", "W", "W", "W", "W", "W", "W", "W", "W", "W", "W", "W", "W", "W", "W", "W", "W", "W", "W", "W", "W"], "cartesian_positions_angstrom": [[-0.419, 8.103, -15.973], [0.578, 5.086, -15.966], [-3.425, 7.086, -15.951], [-2.429, 4.081, -15.955], [-5.433, 3.085, -15.952], [-1.426, 1.085, -15.938], [-4.43, 10.106, -15.951], [-6.44, 6.087, -15.93], [-5.431, 8.083, -14.404], [1.603, 7.108, -14.427], [-2.438, 9.103, -14.42], [-4.443, 5.078, -14.399], [-0.416, 3.078, -14.4], [-1.422, 6.092, -14.358], [-7.441, 4.098, -14.373], [-3.432, 2.079, -14.307], [0.667, 5.077, -12.871], [-0.426, 8.066, -12.882], [-3.48, 7.097, -12.759], [-2.402, 4.139, -12.801], [-5.488, 3.083, -12.79], [-1.427, 1.1, -12.706], [-4.436, 10.112, -12.784], [-6.437, 6.102, -12.601], [-2.357, 8.992, -11.759], [-0.438, 3.228, -11.755], [-4.39, 4.978, -11.754], [1.481, 7.146, -11.715], [-7.48, 4.067, -11.661], [-5.417, 8.138, -11.599], [-1.993, 5.984, -10.359], [-2.043, 1.747, -9.997], [-1.918, 10.612, -9.761], [-6.087, 6.07, -9.691], [2.044, 5.778, -9.562], [-3.89, 6.027, -8.39], [-0.17, 5.983, -8.374], [-3.937, 2.019, -8.294], [-3.897, 10.065, -8.205], [-0.124, 2.009, -8.245], [-3.959, 4.063, -7.018], [-0.029, 7.994, -7.04], [-3.961, 7.982, -7.008], [-0.055, 4.024, -6.99], [-4.023, 12.069, -6.927], [-5.981, 4.017, -5.71], [2.008, 4.017, -5.742], [1.966, 8.015, -5.7], [-2.013, 4.016, -5.663], [-1.988, 8.019, -5.69], [-2.006, 10.03, -4.14], [-6.018, 6.018, -4.14], [2.006, 6.018, -4.14], [-2.006, 2.006, -4.14], [-2.006, 6.018, -4.14], [0.0, 10.03, -2.588], [-4.012, 6.018, -2.588], [-4.012, 10.03, -2.588], [0.0, 2.006, -2.588], [0.0, 6.018, -2.588], [-4.012, 4.012, -1.294], [-4.012, 8.024, -1.294], [0.0, 0.0, -1.294], [0.0, 4.012, -1.294], [0.0, 8.024, -1.294], [-6.018, 4.012, 0.0], [2.006, 4.012, 0.0], [2.006, 8.024, 0.0], [-2.006, 4.012, 0.0], [-2.006, 8.024, 0.0], [-2.006, 10.03, 1.552], [-6.018, 6.018, 1.552], [2.006, 6.018, 1.552], [-2.006, 2.006, 1.552], [-2.006, 6.018, 1.552], [0.0, 10.03, 3.104], [-4.012, 6.018, 3.104], [-4.012, 10.03, 3.104], [0.0, 2.006, 3.104], [0.0, 6.018, 3.104], [-4.012, 4.012, 4.398], [-4.012, 8.024, 4.398], [0.0, 0.0, 4.398], [0.0, 4.012, 4.398], [0.0, 8.024, 4.398], [-6.02, 3.969, 5.714], [2.025, 4.027, 5.608], [2.0, 8.048, 5.668], [-2.028, 3.949, 5.722], [-2.005, 8.005, 5.804], [2.32, 6.012, 7.127], [-5.465, 6.047, 7.078], [-2.593, 5.929, 7.243], [-2.433, 1.936, 7.32], [-2.478, 10.044, 7.328], [0.926, 2.581, 9.011], [-4.098, 10.892, 9.428], [1.113, 5.945, 9.488], [-1.03, 1.83, 9.57], [-1.842, 5.028, 9.649], [0.119, 8.97, 9.616], [-4.958, 4.042, 9.756], [-3.048, 7.97, 9.776], [-1.888, 9.983, 10.702], [-2.909, 2.997, 10.734], [-0.954, 7.025, 10.807], [0.053, 3.919, 10.84], [-6.958, 4.987, 10.843], [2.047, 8.051, 10.889], [-3.887, 5.936, 10.898], [-4.937, 8.896, 10.972], [-3.952, 10.955, 12.409], [1.05, 5.961, 12.415], [-5.935, 6.95, 12.444], [-4.956, 3.951, 12.43], [-0.933, 1.972, 12.449], [-1.958, 4.976, 12.446], [0.056, 9.008, 12.443], [-2.927, 7.986, 12.46], [-1.946, 9.984, 13.984], [-2.949, 2.961, 13.984], [-0.936, 6.977, 13.988], [-6.956, 4.956, 14.003], [0.066, 3.964, 14.005], [2.068, 7.972, 14.002], [-3.945, 5.966, 14.021], [-4.952, 8.98, 14.03], [-4.952, 3.962, 15.582], [0.064, 8.977, 15.58], [-0.941, 1.956, 15.58], [-3.95, 10.985, 15.575], [-2.945, 7.976, 15.585], [-1.94, 4.967, 15.586], [1.066, 5.97, 15.582], [-5.955, 6.972, 15.585], [-6.956, 4.967, 17.164], [-1.942, 9.981, 17.173], [-2.946, 2.963, 17.161], [2.069, 7.975, 17.165], [-4.95, 8.977, 17.172], [-3.947, 5.971, 17.188], [-0.942, 6.973, 17.165], [0.061, 3.966, 17.17]]}, "structure_relaxed_in_r2scan": {"lattice_angstrom": [[4.012, 8.024, 0.0], [-8.024, 4.012, 0.0], [-0.448, 3.846, 34.642]], "species": ["W", "W", "W", "W", "W", "W", "W", "W", "W", "W", "W", "W", "W", "W", "W", "W", "W", "W", "W", "W", "W", "W", "W", "W", "P", "P", "P", "P", "P", "P", "In", "In", "In", "In", "In", "P", "P", "P", "P", "P", "Al", "Al", "Al", "Al", "Al", "P", "P", "P", "P", "P", "In", "In", "In", "In", "In", "P", "P", "P", "P", "P", "Al", "Al", "Al", "Al", "Al", "P", "P", "P", "P", "P", "In", "In", "In", "In", "In", "P", "P", "P", "P", "P", "Al", "Al", "Al", "Al", "Al", "P", "P", "P", "P", "P", "In", "In", "In", "In", "In", "P", "Al", "Al", "P", "P", "P", "P", "P", "W", "W", "W", "W", "W", "W", "W", "W", "W", "W", "W", "W", "W", "W", "W", "W", "W", "W", "W", "W", "W", "W", "W", "W", "W", "W", "W", "W", "W", "W", "W", "W", "W", "W", "W", "W", "W", "W", "W", "W"], "cartesian_positions_angstrom": [[-0.497, 8.125, -15.986], [0.497, 5.111, -15.986], [-3.5, 7.107, -15.977], [-2.506, 4.097, -15.965], [-5.504, 3.096, -15.961], [-1.504, 1.102, -15.965], [-4.505, 10.128, -15.95], [-6.521, 6.104, -15.951], [-5.517, 8.107, -14.417], [1.521, 7.115, -14.429], [-2.518, 9.126, -14.406], [-4.523, 5.095, -14.408], [-0.49, 3.094, -14.406], [-1.509, 6.108, -14.365], [-7.524, 4.11, -14.349], [-3.502, 2.11, -14.319], [0.603, 5.075, -12.886], [-0.501, 8.081, -12.934], [-3.627, 7.142, -12.844], [-2.455, 4.193, -12.782], [-5.561, 3.101, -12.783], [-1.488, 1.103, -12.769], [-4.526, 10.138, -12.717], [-6.515, 6.103, -12.671], [-2.432, 8.989, -11.757], [-0.498, 3.206, -11.757], [-4.463, 5.05, -11.782], [1.389, 7.174, -11.737], [-7.547, 4.095, -11.625], [-5.524, 8.108, -11.548], [-2.041, 5.464, -10.158], [-1.928, 1.661, -9.952], [-1.851, 10.609, -9.8], [-6.071, 6.107, -9.719], [2.151, 5.875, -9.594], [-3.902, 6.028, -8.354], [-0.085, 5.965, -8.402], [-3.888, 2.008, -8.327], [-3.818, 10.074, -8.195], [-0.054, 1.992, -8.206], [-3.938, 4.037, -7.013], [-0.002, 7.989, -7.061], [-3.924, 8.0, -6.994], [0.003, 4.033, -6.984], [-3.985, 12.05, -6.898], [-5.951, 4.012, -5.691], [2.047, 4.017, -5.728], [1.983, 8.013, -5.701], [-1.979, 4.02, -5.674], [-1.952, 8.017, -5.689], [-2.006, 10.03, -4.14], [-6.018, 6.018, -4.14], [2.006, 6.018, -4.14], [-2.006, 2.006, -4.14], [-2.006, 6.018, -4.14], [0.0, 10.03, -2.588], [-4.012, 6.018, -2.588], [-4.012, 10.03, -2.588], [0.0, 2.006, -2.588], [0.0, 6.018, -2.588], [-4.012, 4.012, -1.294], [-4.012, 8.024, -1.294], [0.0, 0.0, -1.294], [0.0, 4.012, -1.294], [0.0, 8.024, -1.294], [-6.018, 4.012, 0.0], [2.006, 4.012, 0.0], [2.006, 8.024, 0.0], [-2.006, 4.012, 0.0], [-2.006, 8.024, 0.0], [-2.006, 10.03, 1.552], [-6.018, 6.018, 1.552], [2.006, 6.018, 1.552], [-2.006, 2.006, 1.552], [-2.006, 6.018, 1.552], [0.0, 10.03, 3.104], [-4.012, 6.018, 3.104], [-4.012, 10.03, 3.104], [0.0, 2.006, 3.104], [0.0, 6.018, 3.104], [-4.012, 4.012, 4.398], [-4.012, 8.024, 4.398], [0.0, 0.0, 4.398], [0.0, 4.012, 4.398], [0.0, 8.024, 4.398], [-6.014, 3.941, 5.717], [2.027, 4.02, 5.607], [1.994, 8.103, 5.698], [-2.02, 4.0, 5.714], [-2.014, 8.056, 5.802], [2.325, 6.023, 7.104], [-5.43, 6.015, 7.058], [-2.567, 5.991, 7.239], [-2.446, 2.045, 7.339], [-2.393, 10.043, 7.439], [0.905, 2.56, 8.944], [-4.16, 10.935, 9.365], [1.071, 5.972, 9.427], [-0.99, 1.738, 9.537], [-1.821, 4.957, 9.617], [0.095, 8.839, 9.528], [-4.98, 3.973, 9.731], [-3.077, 7.962, 9.739], [-1.901, 9.929, 10.648], [-2.909, 2.91, 10.625], [-1.002, 6.991, 10.796], [0.07, 3.881, 10.817], [-6.937, 4.986, 10.853], [2.029, 8.019, 10.898], [-3.929, 5.907, 10.84], [-4.97, 8.896, 10.924], [-3.948, 10.948, 12.351], [1.034, 5.944, 12.374], [-5.942, 6.927, 12.396], [-4.951, 3.922, 12.38], [-0.94, 1.948, 12.398], [-1.973, 4.916, 12.357], [0.032, 8.989, 12.366], [-2.958, 7.948, 12.397], [-1.956, 9.955, 13.939], [-2.954, 2.929, 13.936], [-0.944, 6.948, 13.943], [-6.959, 4.933, 13.968], [0.061, 3.938, 13.973], [2.065, 7.949, 13.962], [-3.948, 5.942, 13.976], [-4.964, 8.959, 13.985], [-4.958, 3.93, 15.514], [0.054, 8.95, 15.498], [-0.947, 1.933, 15.524], [-3.959, 10.96, 15.508], [-2.951, 7.953, 15.513], [-1.945, 4.943, 15.506], [1.056, 5.948, 15.52], [-5.959, 6.943, 15.518], [-6.964, 4.941, 17.119], [-1.952, 9.955, 17.12], [-2.952, 2.938, 17.108], [2.059, 7.948, 17.11], [-4.959, 8.952, 17.121], [-3.954, 5.946, 17.133], [-0.95, 6.949, 17.108], [0.056, 3.938, 17.132]]}}], "notes_on_the_results": {"why_null": "Values of interface_energy_J_per_m2 and interface_energy_with_no_reservoir_J_per_m2 that aren't known to be sound are left out.", "notes": ["in cell 1 the two interfaces together are rich in the semiconductor's anions, as the search could choose among a face's endings and add atoms; a real contact with fewer to draw on could have another barrier", "the search could add or remove atoms at the chemical potentials given, as if from a reservoir", "along (001) this ordered alloy is a stack of pure planes, and the search tried only three of each face's four endings, so which parent compound's layer meets the contact, and a surplus of up to a plane, may come from that limit or from only a slight preference"]}, "run_times": ["structure search with the learned potential PET-MAD, 4 runs (85 to 159 atoms): 552 to 688 s each on 16 vCPUs (AMD EPYC).", "r²SCAN relaxation in our DFT code (143 atoms): 313 s on 16 vCPUs (Intel Xeon).", "r²SCAN single point in our DFT code (143 atoms): 1,502 s on 16 vCPUs (Intel Xeon)."]}